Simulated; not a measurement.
{"formula": "HgGa4P4Se", "space_group": "R3m", "property": "point defect", "of": {"defect": "Hg vacancy"}, "method": {"name": "HSE06 supercell at one k-point, with the atoms held where r²SCAN left them after a search in PBEsol, and corrected for its size", "program": "VASP 6.6.1, with our DFT code for the band gap and the permittivities, and pydefect 0.10.1 for the correction"}, "notes": ["Charges from +2 to −2 were calculated, in a supercell of 70 atoms whose images lie 10.3 Å apart. There, at one mean-value k-point, away from Γ, VASP relaxed 20 defect structures with PBEsol, and then, with r²SCAN, the best at each charge that the defect held. A relaxation stops, often at its first step in the second functional, once it is predicted to gain under 4 meV more in the first or 8 meV in the second, and that gain is counted. One that runs out of steps may have up to 50 meV left. The size correction (after Kumagai and Oba) uses a static permittivity of 12.9 to 14.5 by axis.", "At a charge of 0 or above, the vacancy's holes can bond the anions around it in many ways. So further starting structures brought those anions together, or moved one towards the empty site. The most promising new structures, if any, were also relaxed in r²SCAN, and count where it finds them clearly lower. A still lower one isn't ruled out.", "The remaining notes are on the crystal's structure and ground state.", "With spin–orbit coupling a gap in r²SCAN is usually too narrow, so it needn't be nearer the real one than the gap without."], "caution": "Some of these results are doubtful; see the notes after them.", "structure": {"cell": {"a": 3.904, "c": 49.27}, "sites": [["Hg", "3a", 0, 0, 0], ["Ga", "3a", 0, 0, 0.1919], ["Ga", "3a", 0, 0, 0.398], ["Ga", "3a", 0, 0, 0.5885], ["Ga", "3a", 0, 0, 0.795], ["P", "3a", 0, 0, 0.0494], ["P", "3a", 0, 0, 0.2399], ["P", "3a", 0, 0, 0.4461], ["P", "3a", 0, 0, 0.843], ["Se", "3a", 0, 0, 0.6374]], "relaxed_in": "r²SCAN", "starting_structure": "a calculated one, made by putting other elements into a structure from the Materials Project or the Crystallography Open Database and relaxing it with the learned potential PET-OMat"}, "values": {"host_band_gap_eV": 1.63, "stable_charges": [0, -1, -2], "further_charges_may_be_stable": true, "transition_levels": [{"charges": "0/-1", "above_valence_band_eV": null, "below_conduction_band_eV": null}, {"charges": "-1/-2", "above_valence_band_eV": null, "below_conduction_band_eV": null}]}, "ground_state": {"method": "r²SCAN", "program": "our DFT code", "energy_above_hull_meV_per_atom": 29, "magnetic_order": "none"}, "notes_on_the_results": {"notes": ["VASP then ran HSE06 on five of the defect's structures and on the perfect cell, with the atoms held. Those are the states that were stable in r²SCAN or might become so, and the hybrid hasn't tested any other charge. The valence-band top is the perfect cell's highest level, moved by r²SCAN's step from its k-point to the true top, and the gap of 1.6 eV is HSE06's by our DFT code. These values leave out spin–orbit coupling, which narrows the ground state's gap by 0.11 eV.", "A carrier is widely spread in the hybrid. In so small a cell its exchange with itself and the size correction then make its level too deep, so that isn't settled. In our tests such acceptors came out 0.15 to 0.35 eV deeper than measured.", "As the Fermi level rises through the gap, the defect's charge goes from 0 to −1, then −2. (0/−1) isn't settled: at a charge of 0, a further hole may well be held like the one before it, but this method can't show by how much. (−1/−2) isn't settled, and came out 0.53 eV above the valence-band top and 1.10 eV below the conduction-band bottom. It isn't known whether the defect can turn positive.", "Counting from the valence-band top, the study from r²SCAN's energies, in the same gap, has (0/−1) at 0.08 eV; (−1/−2) shallow, about 0.21 eV from the valence-band top by a hydrogen-like model.", "At a charge of −2, its nearest P (at first 2.43 Å away) moves about 0.2 Å inwards, and its 3 nearest Se (at first 2.68 Å away) move about 0.3 Å inwards. At a charge of −1, with one unpaired electron and 72% of the atoms' spin on five Se, its nearest P (at first 2.43 Å away) moves about 0.3 Å inwards, and its 3 nearest Se (at first 2.68 Å away) move about 0.35 Å inwards.", "At a charge of −1 a carrier has a wide orbital, which in so small a cell gains up to 0.09 eV too much by exchange with itself, so it may be bound that much less.", "These further numbers aren't settled. By HSE06's own states, at +2, +1, 0, −1 and −2, (0/−1) lies 0.03 eV inside the valence band. The energy of so spread a hole depends on the cell. At its one k-point, the perfect crystal's highest filled level lies 0.10 eV below the valence-band top, and the hole gains up to 0.09 eV by exchange with itself.", "The study in r²SCAN has these doubts, which the hybrid hasn't tested. With the Fermi level at the valence-band top, Ga on Hg's site and a distant vacancy of Ga together cost 0.7 eV less, so there this vacancy may turn into such a pair.", "The remaining notes are on the crystal's structure and ground state.", "Without spin–orbit coupling, a narrow gap in r²SCAN of a compound of Sb, Te, Hg or Tl can be too wide as well as too narrow."], "on_the_method": {"known_error": "This sort of defect wasn't checked systematically, but donors' levels deeper than 0.1 eV were 0.3 eV from measured ones on average, and anion vacancies' 0.5 eV."}}, "run_times": {"this_property": ["Our DFT code, r²SCAN single point (10 atoms, 49 k-points): 11 s on 4 vCPUs (AMD EPYC).", "Our DFT code, HSE06 single point with band energies (10 atoms, 100 k-points, bands at 2 k-points): 40 min on 16 vCPUs (AMD EPYC).", "Our DFT code, r²SCAN single point with band energies (10 atoms, 121 k-points, bands at 4 k-points): 13 s on 4 vCPUs (AMD EPYC).", "Our DFT code, r²SCAN DFPT Γ-point phonons, permittivity and Born charges with their ground state (10 atoms, 128 k-points, 1,024-point k-mesh for the density and further k-points of its own for the field's response): 2.3 min on 16 vCPUs (AMD EPYC).", "pydefect, finite-size charge corrections, 21 runs: 2 to 3 s each on 4 vCPUs, summing to 47 s.", "Its runs, timed or not, include those on the perfect crystal, and the semilocal search for the defect's structures."]}}